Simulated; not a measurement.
{"formula": "Sr3LaNb3O12", "space_group": "R3", "property": "lattice thermal conductivity", "of": {"temperature_K": 300}, "method": {"name": "the phonons' Boltzmann equation with three-phonon, four-phonon and isotope scattering, and wave-like tunnelling between branches, on forces from r²SCAN", "program": "The DFT code, phono3py 4.13 and FourPhonon 1.3, with our own scripts for the force constants", "known_error": "In our test of r²SCAN near 300 K on 7 crystals with such strongly damped phonons, it was typically a factor of 1.4 from the measured value, and mostly too low."}, "notes": ["The crystal is taken as perfectly ordered, and any mixing of its elements on one kind of site, as in a solid solution, would usually lower the conductivity, and greatly if their masses differ widely.", "The conductivity is a mean over directions, for the perfect lattice as it is at 0 K, whether or not that survives to this temperature.", "The force constants were fitted to the forces in 92 randomly displaced supercells, with Born charges found by perturbation theory with r²SCAN.", "The strongest bonds set the cubic forces' share, which says little of a loosely held atom.", "The carriers' medians are weighted by the heat that each mode carries, and that of the free path needn't be the product of the other two. These medians follow whichever modes still carry the heat, so more scattering can raise them.", "Branches are counted from the lowest at each wavevector.", "The phonons' mesh has 441 wavevectors, and a listed mode's share of the heat is that of all its equivalent wavevectors together. The modes nearest Γ also stand for the longer waves that the mesh misses, so their shares, and those of the lowest frequencies, depend on the mesh.", "Tunnelling between branches is in the conductivity, and is left out of the shares of the heat and of the medians.", "An element's sites are numbered in the order in which the structure lists them.", "Wavevectors q are in the reciprocal axes of the conventional cell.", "The remaining notes are on the crystal's structure and ground state.", "In a wide-gap oxide of Ti, V, Nb, Ta, Mo or W, the gap in r²SCAN is typically 0 to 15% below the measured edge of absorption, by our tests."], "caution": "Some of these results are doubtful; see the notes after them.", "values": {"conductivity_W_per_m_K": 2.2, "conductivity_by_axis_W_per_m_K": {"a": 2.4, "b": 2.4, "c": 1.8}, "isotopically_pure_conductivity_W_per_m_K": 2.2, "conductivity_in_100_nm_grains_W_per_m_K": 1.8, "conductivity_by_axis_within_one_100_nm_grain_W_per_m_K": {"a": 2.0, "b": 2.0, "c": 1.4}, "frequency_below_which_heat_is_carried_in_100_nm_grains_cm-1": {"50%": 62, "90%": 201}, "percent_of_heat_by_the_lowest_three_branches_in_100_nm_grains": 71, "lattice_thermal_diffusivity_mm2_per_s": 0.9, "isochoric_heat_capacity_MJ_per_m3_K": 2.47, "heat_carriers": {"median_free_path_nm": 31, "median_speed_km_per_s": 3.2, "median_lifetime_ps": 6.3, "percent_of_heat_capacity_that_carries_half_the_heat": 0.34}, "frequency_below_which_heat_is_carried_cm-1": {"50%": 61, "90%": 166}, "percent_of_heat_by_frequency_cm-1": {"0 to 50": 41, "50 to 100": 42, "100 to 150": 6, "150 to 200": 3, "200 to 250": 2, "250 to 300": 1, "over 300": 5}, "percent_of_heat_by_branch": {"1": 19, "2": 27, "3": 33, "4": 2, "5": 1, "6": 1, "7 to 57": 18}, "modes_that_carry_the_most_heat": [{"branch": 3, "at": "q = (1/7, 0, 0)", "equivalent_wavevectors": 6, "frequency_cm-1": 62, "speed_km_per_s": 5.8, "lifetime_ps": 9.7, "percent_of_heat": 9.7}, {"branch": 3, "at": "q = (0, 0, 1/3)", "equivalent_wavevectors": 2, "frequency_cm-1": 22, "speed_km_per_s": 5.2, "lifetime_ps": 69, "percent_of_heat": 6.5}, {"branch": 3, "at": "q = (1/7, 0, 1/3)", "equivalent_wavevectors": 6, "frequency_cm-1": 68, "speed_km_per_s": 5.6, "lifetime_ps": 6.2, "percent_of_heat": 4.9}, {"branch": 3, "at": "q = (0, 1/7, 1/3)", "equivalent_wavevectors": 6, "frequency_cm-1": 62, "speed_km_per_s": 5.3, "lifetime_ps": 6.3, "percent_of_heat": 4.6}, {"branch": 2, "at": "q = (1/7, 0, 0)", "equivalent_wavevectors": 6, "frequency_cm-1": 34, "speed_km_per_s": 3.7, "lifetime_ps": 11, "percent_of_heat": 4.4}, {"branch": 2, "at": "q = (0, 1/7, 1/3)", "equivalent_wavevectors": 6, "frequency_cm-1": 39, "speed_km_per_s": 3.5, "lifetime_ps": 13, "percent_of_heat": 4.1}, {"branch": 1, "at": "q = (1/7, 0, 0)", "equivalent_wavevectors": 6, "frequency_cm-1": 31, "speed_km_per_s": 3.5, "lifetime_ps": 10, "percent_of_heat": 3.6}, {"branch": 1, "at": "q = (0, 1/7, 1/3)", "equivalent_wavevectors": 6, "frequency_cm-1": 36, "speed_km_per_s": 3.4, "lifetime_ps": 10, "percent_of_heat": 3.0}], "heat_capacity_weighted_anharmonic_linewidth_percent_of_frequency": 4.0, "cubic_forces_at_classical_thermal_displacements_percent_of_harmonic": 14, "four_phonon_percent_of_heat_carrying_phonons_scattering": 11, "tunnelling_percent_of_conductivity": 28}, "structure": {"cell": {"a": 5.673, "c": 27.304}, "sites": [["Sr", "3a", 0, 0, 0], ["Sr", "3a", 0, 0, 0.145], ["Sr", "3a", 0, 0, 0.4266], ["La", "3a", 0, 0, 0.5721], ["Nb", "3a", 0, 0, 0.287], ["Nb", "3a", 0, 0, 0.7101], ["Nb", "3a", 0, 0, 0.8619], ["O", "9b", 0.0002, 0.4361, 0.5783], ["O", "9b", 0.0019, 0.4358, 0.4064], ["O", "9b", 0.0042, 0.5666, 0.1663], ["O", "9b", 0.1161, 0.7796, 0.3236]], "relaxed_in": "r²SCAN", "starting_structure": "a calculated one from the Materials Project"}, "ground_state": {"method": "r²SCAN", "program": "dft", "energy_above_hull_meV_per_atom": 5, "magnetic_order": "none"}, "notes_on_the_results": {"notes": ["The conductivity would be 10% higher without four-phonon scattering, and unchanged in the relaxation-time approximation.", "Our own correction for the longest sound waves, which phono3py's mesh samples poorly, gives 10% of the conductivity.", "The grains' walls are taken to scatter every phonon. The conductivity in grains includes 0.61 W/(m K) of tunnelling, which was calculated again with the walls' scattering added to the modes' widths. The values by axis within one grain include tunnelling.", "Tunnelling isn't calculated again for the mean values without four-phonon scattering and with one isotope of each element, but is held at 0.61 W/(m K).", "By the fitted force constants, the lowest optical mode at Γ is 83 cm⁻¹, moving the atoms mostly perpendicular to c, with 53% of its kinetic energy on O (39% on O1 and 11% on O4), 27% on Sr (16% on Sr3 and 11% on Sr2) and 11% on Nb; and the lowest mode of the waves that double the cell, at q = (1/2, 0, 1/2), is 35 cm⁻¹, with 50% of its kinetic energy on Sr (24% on Sr2 and 23% on Sr3) and 39% on O (12% on O2 and 12% on O4). Under 40 cm⁻¹ the fit can be off by tens of cm⁻¹, and can hide a weak instability. A mode can be low because its atoms are heavy, so these shares needn't show which atom is held most loosely.", "At 300 K its phonons are strongly damped. Heat then also shifts their frequencies, which is left out, and can change the value by a third or more.", "A separate calculation of its harmonic spectrum, by frozen waves, found no imaginary mode at its own wavevectors."]}, "run_times": {"this_property": ["Drawing of randomly displaced supercells: 2 s on 4 vCPUs (AMD EPYC).", "r²SCAN single point, 90 runs: from 8 s (57 atoms, 2×2×2 k-mesh) to 28 s (95 atoms, 2×2×2 k-mesh) on 16 vCPUs, summing to 22 min.", "r²SCAN single point, 6 runs: from 22 s (57 atoms, 6 k-points) to 34 s (76 atoms, 3 k-points) on 4 vCPUs (AMD EPYC), summing to 2.9 min.", "r²SCAN DFPT permittivity and Born charges with their ground state (19 atoms, 32 k-points, further k-points of its own for the field's response): 15 s on 16 vCPUs (AMD EPYC).", "phono3py and FourPhonon, phonon Boltzmann transport with three-phonon scattering and randomly sampled four-phonon processes, after a fit of force constants to given forces (19 atoms, 441 three-phonon q-points): 11 min on 16 vCPUs (AMD EPYC).", "Together these used 9.1 vCPU-hours."]}}